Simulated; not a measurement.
{"film": "amorphous In–Zn oxide (In:Zn = 1:2)", "defect": "one H in an oxygen vacancy", "method": "Plane-wave PAW DFT in VASP 6.6.1, with the potentials In_d, Ga_d_GW, Zn, O and H, at 450 eV, in a periodic amorphous cell of about 72 metal atoms, made self-consistent at the one k-point (¼, ¼, ¼). Each run begins with a rough one in PBEsol, which in a charged cell gives a BRMIX warning, as it starts from neutral atoms. Every run is a single point at a structure that r²SCAN relaxed in our DFT code, in a cell that a learned potential had quenched. A defect's structure is a minimum from a search about one site. It needn't be the lowest there, nor its charge the stable one. The cell has one defect for about 100 O, and a uniform background cancels any charge. Its O are matched to the perfect film's by the least movement, which also names any vacant site, and a distance from the defect is from the nearest of that site and its H. r²SCAN and LAK are meta-GGAs, and HSE06 is a screened hybrid. A quadrupole coupling, as NMR sees it, is C_Q = eQV_zz/h, where V_zz is the largest principal value in size of the electric field gradient at the nucleus, with the atoms at rest and no spin. η is that tensor's asymmetry, from 0 to 1, and near 1 the sign of C_Q means little. Q is 2.85783 for ²H, −25.58 for ¹⁷O, 772 for ¹¹⁵In, 107 for ⁷¹Ga and 122 for ⁶⁷Zn, in mb (Pyykkö, Mol. Phys. 116, 1328, 2018), the last good to 8%. The cores are frozen, so their polarisation is left out. The atoms described are any H, any hydroxyl's O, the nearest metal to any H on metal and, where electrons are trapped, the nearby metal or pair of metals whose spheres gain most s electrons in r²SCAN. Beside an H, those must also match the metals that hold the electrons in our DFT code. If that leaves no O or no metal, the most changed one is added, which is that within 4 Å whose 1s level the defect moves most, up or down. In, Ga and Zn count as bonded to O within 2.65, 2.35 and 2.5 Å, and to H within 2.45, 2.2 and 2.25, and H to O within 1.3.", "film's_making": "The film is modelled by 7 cubic, periodic and stoichiometric cells of 156 atoms, with no surface and no hydrogen of their own. A learned potential cooled each from a melt, at 10 K/ps from 1,900 to 700 K, at no pressure. 1 more of this film's cells was dropped for beginning to crystallise. r²SCAN relaxed the cells to zero pressure, though a cube keeps a shear stress of about 1 GPa, and aged them: it put a vacancy (neutral, and +2) or a proton at each O, or a hydride beside each metal atom, relaxed, undid that and relaxed again, and kept any form that was over 0.04 eV lower with no O–O or metal–metal bond. A wider search can still find lower ones. A sputtered or ALD film isn't made so, and its structure may differ.", "known_errors": "Against PySCF's r²SCAN with all electrons in 11 small molecules, the gradients at In, Ga and Zn were on average 10 to 12% too small with the usual potentials, and 2 to 4% with semicore ones, which free the next s and p shells. With either they were about 4% too small at O, and 3% too large at H. In four cells of amorphous InGaZnO₄, semicore potentials raised In's by 10%, Ga's by 9% and Zn's by 4%. No value here is corrected for that. In five defects' cells with the usual potentials, a cutoff of 600 eV or four k-points moved an element's in r²SCAN by under 1% on average. No larger cell was tried, and no second code has repeated a film.", "lab_check": "Against seven measured couplings of Zn, Ga and O in crystalline oxides and hydroxides, r²SCAN's median miss was 20%, which misses our bar of 15%, LAK's 20% and HSE06's 18%. r²SCAN's were 20 to 26% too small at three Ga, 43% at the one Zn, and up to 17% too large at three O. With semicore potentials, which we tried afterwards, its median miss was 18%. We found none at In or H, or in a film.", "series": "Quadrupole couplings: single H atoms in oxygen vacancies in amorphous In–Zn oxide (In:Zn = 1:2)", "cell": {"name": "cell 1, site 143", "atoms_with_no_defect": "In24 Zn48 O84", "side_Å": 12.46, "film's_density_g/cm³": 6.17}, "charge": "−1", "hydrogen_is": "H on metal", "metals_about_the_vacant_site_in_the_perfect_film": "In2Zn2", "atoms_within_4_Å_of_the_defect_or_described_below,_by_their_numbers_in_this_cell,_xyz_in_Å": "the vacant site: 1.03 -0.85 0.36; H 155: 0.00 0.00 0.00; Zn 29: 0.00 -0.76 -1.43; In 5: 0.16 -2.42 0.82; Zn 25: 0.96 0.96 1.39; In 21: 2.94 -1.57 1.10; O 136: -1.07 1.04 1.87; O 141: 2.89 0.58 1.12; Zn 51: -1.89 1.71 0.28; O 154: 1.13 0.54 -2.36; O 144: 0.14 -2.71 -1.50; O 132: 0.88 2.68 0.51; O 133: -0.40 -1.74 2.80; O 110: -2.03 -2.04 0.79; Zn 56: -1.96 -0.71 2.23; O 81: -1.19 2.41 -1.46; O 103: -1.83 -1.06 -2.25; In 16: 1.03 2.52 -1.52; O 121: 3.68 -1.69 -1.32; O 90: -3.17 0.55 -0.64; Zn 67: -3.04 -1.45 -0.73; Zn 70: 2.66 -0.81 -2.75; Zn 31: 1.04 -0.98 3.91; In 18: -2.19 0.97 -2.66; O 111: 2.73 -1.85 3.36; O 143: 1.11 0.95 3.50; O 102: 3.31 -3.75 0.92; O 107: 0.20 -4.59 0.79", "about_this_form": ["In r²SCAN this form's highest filled level lies over the conduction edge or within 0.3 eV of it, so in a larger cell the band may take its electrons.", "Its H is bonded as at charge +1, and metals nearby trap the two further electrons. Except in Ga-rich films with no In, such forms nearly always lie over their site's form at +1 in HSE06, even with the Fermi level at the conduction edge."], "nuclei": [{"nucleus": "²H of atom 155", "is": "an H on metal", "neighbours_(and_how_many_O_each_metal_has)": "Zn at 1.62 Å (3 O), Zn at 1.94 Å (4 O); nearest O at 2.39 and 2.67 Å", "C_Q_MHz": {"r²SCAN": 0.064, "LAK": 0.066, "HSE06": 0.066}, "η": {"r²SCAN": 0.02, "LAK": 0.03, "HSE06": 0.02}}, {"nucleus": "¹⁷O of atom 141", "is": "the most changed O within 4 Å", "neighbours_(and_how_many_O_each_metal_has)": "Zn at 1.99 Å (4 O), In at 2.08 Å (5 O), In at 2.14 Å (5 O)", "from_the_defect_Å": 2.47, "in_the_perfect_film": "In at 2.04 Å (5 O), Zn at 2.07 Å (5 O), In at 2.09 Å (6 O)", "moved_from_there_Å": 0.26, "in_the_perfect_film_in_r²SCAN": {"C_Q_MHz": 4.59, "η": 0.76}, "C_Q_MHz": {"r²SCAN": -5.37, "LAK": -5.01, "HSE06": -5.62}, "η": {"r²SCAN": 0.94, "LAK": 0.91, "HSE06": 0.92}}, {"nucleus": "⁶⁷Zn of atom 29", "is": "the nearest metal to an H on metal", "neighbours": "O at 1.96, 1.96 and 2.03 Å; H at 1.62 Å; nearest metal In at 2.80 Å", "from_the_defect_Å": 1.62, "in_the_perfect_film": "O at 1.93, 1.96, 1.99 and 2.04 Å; nearest metal Zn at 2.82 Å", "moved_from_there_Å": 0.3, "in_the_perfect_film_in_r²SCAN": {"C_Q_MHz": 32.0, "η": 0.4}, "C_Q_MHz": {"r²SCAN": 17.4, "LAK": -17.7, "HSE06": -18.3}, "η": {"r²SCAN": 0.99, "LAK": 1.0, "HSE06": 0.95}}, {"nucleus": "¹¹⁵In of atom 5", "is": "a metal with a share of the trapped electrons", "neighbours": "O at 2.16, 2.17, 2.22 and 2.34 Å; nearest metal Zn at 2.80 Å", "from_the_defect_Å": 1.85, "in_the_perfect_film": "O at 2.09, 2.11, 2.12, 2.18 and 2.24 Å; nearest metal Zn at 2.83 Å", "moved_from_there_Å": 0.29, "s_electrons_gained_in_r²SCAN": 0.12, "in_the_perfect_film_in_r²SCAN": {"C_Q_MHz": 218, "η": 0.61}, "C_Q_MHz": {"r²SCAN": 173, "LAK": 186, "HSE06": 193}, "η": {"r²SCAN": 0.55, "LAK": 0.71, "HSE06": 0.64}}, {"nucleus": "¹¹⁵In of atom 21", "is": "a metal with a share of the trapped electrons", "neighbours": "O at 2.14, 2.20, 2.22, 2.30 and 2.53 Å; nearest metal In at 2.93 Å", "from_the_defect_Å": 2.17, "in_the_perfect_film": "O at 2.09, 2.13, 2.16, 2.23, 2.36 and 2.36 Å; nearest metal Zn at 3.08 Å", "moved_from_there_Å": 0.33, "s_electrons_gained_in_r²SCAN": 0.11, "in_the_perfect_film_in_r²SCAN": {"C_Q_MHz": 268, "η": 0.73}, "C_Q_MHz": {"r²SCAN": 259, "LAK": 268, "HSE06": 280}, "η": {"r²SCAN": 0.33, "LAK": 0.35, "HSE06": 0.32}}], "other_atoms_within_4_Å": {"columns": "the atom (and its neighbours), its distance from the defect in Å, C_Q in MHz in the perfect film in r²SCAN, the same here in r²SCAN, LAK and HSE06, and η here in r²SCAN", "rows": ["Zn 25 (4 O and 1 H, was 5 O) 1.94 10.8 21.3 21.5 21.5 0.43", "O 136 (InZn3) 2.39 -2.68 -2.26 -2.16 -2.38 0.68", "Zn 51 (4 O) 2.56 -18.1 -17.7 -18.1 -18.5 0.38", "O 154 (InZn3) 2.67 -4.28 -4.23 -4.03 -4.44 0.45", "O 144 (In2Zn2) 2.78 3.31 4.03 3.72 4.13 0.58", "O 132 (InZn2) 2.87 4.78 4.53 4.21 4.76 0.50", "O 133 (InZn3) 2.96 -1.67 1.31 1.25 1.17 0.57", "O 110 (InZn3) 2.98 1.40 -1.69 -1.61 -1.79 0.91", "Zn 56 (4 O) 3.05 22.8 24.6 25.0 24.9 0.60", "O 81 (In2Zn2) 3.05 -1.95 -2.03 -1.89 -2.23 0.67", "O 103 (In2Zn2) 3.09 -3.50 -3.69 -3.56 -3.84 0.48", "In 16 (5 O) 3.12 116 136 135 146 0.19", "O 121 (In2Zn2) 3.26 1.28 2.20 2.10 2.26 0.58", "O 90 (In2Zn2) 3.28 2.37 2.35 2.27 2.42 0.93", "Zn 67 (5 O, was 4 O) 3.45 -17.1 -17.7 -18.1 -18.3 0.55", "Zn 70 (4 O) 3.52 -20.7 19.6 19.9 -19.8 0.95", "Zn 31 (4 O) 3.55 18.1 21.0 21.5 21.5 0.53", "In 18 (5 O) 3.58 -151 173 171 183 0.94", "O 111 (In2Zn2) 3.59 2.15 1.62 1.45 1.77 0.53", "O 143 (InZn3) 3.62 2.83 2.54 2.44 2.62 0.20", "O 102 (In2Zn2, was In2Zn) 3.73 3.92 2.77 2.74 3.11 0.20", "O 107 (InZn3) 3.85 1.30 -0.88 -0.77 -0.94 0.57"]}, "run_times": ["r²SCAN ground state, with core levels and field gradients, in VASP, 2 runs (156 atoms): 465 to 585 s each on 16 vCPUs (AMD EPYC).", "LAK ground state, with core levels and field gradients, in VASP (156 atoms): 735 s on 16 vCPUs (AMD EPYC).", "HSE06 ground state, with core levels and field gradients, in VASP (156 atoms): 2,573 s on 16 vCPUs (Intel Xeon)."]}